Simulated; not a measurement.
{"material": "amorphous Ni₅₀Mo₃₂W₁₈", "nominal_atomic_percent": {"Mo": 32.0, "Ni": 50.0, "W": 18.0}, "how_its_cells_were_made": "The learned potential PET-MAD-S 1.6 cooled 6 melts of about 100 atoms (starting temperature 2000 to 2300 K) at 16 to 140 K/ps, with its pressure corrected to DFT's, to 45% of their starting temperature, and then to 300 K in a few ps. VASP, in r²SCAN at one k-point, without spin, then relaxed each glass's atoms and volume at 0 K. So fast a quench leaves more disorder than a real glass has, and the composition may really crystallise or unmix.", "cell": "Number 3 of 6. One cell's values scatter about the glass's.", "atoms_in_the_cell": {"Mo": 32, "Ni": 50, "W": 18}, "structure": {"method": "A learned potential's quench, relaxed in r²SCAN by VASP.", "cubic_cell_side_angstrom": 10.977, "positions_angstrom": {"Mo": [[0.78, 2.86, 1.89], [5.63, 10.26, 10.3], [5.01, 5.97, 10.75], [6.66, 8.32, 4.28], [6.69, 7.92, 10.81], [9.43, 0.92, 0.88], [6.61, 1.24, 7.37], [3.9, 8.49, 0.27], [6.33, 6.95, 6.79], [3.71, 8.78, 3.23], [10.76, 9.49, 10.23], [9.57, 8.34, 4.26], [2.45, 1.73, 6.51], [0.1, 6.8, 9.32], [10.72, 6.39, 5.95], [0.01, 8.6, 7.45], [5.26, 1.74, 10.02], [4.68, 1.76, 5.33], [1.23, 10.96, 8.51], [2.1, 6.68, 7.55], [6.61, 3.92, 9.08], [6.83, 9.44, 8.19], [5.3, 9.61, 6.05], [6.77, 3.92, 6.42], [1.85, 9.86, 1.34], [4.23, 0.19, 7.86], [8.31, 9.83, 0.05], [7.46, 5.34, 0.64], [0.48, 1.94, 4.54], [3.54, 4.41, 1.54], [1.31, 7.48, 3.26], [4.51, 8.0, 8.64]], "Ni": [[10.04, 0.88, 9.42], [6.89, 6.39, 9.08], [4.02, 3.87, 9.99], [9.49, 3.95, 1.91], [1.4, 5.25, 2.44], [0.71, 2.51, 8.63], [7.96, 7.9, 2.07], [9.65, 4.05, 6.2], [5.35, 10.74, 3.76], [2.86, 1.87, 9.21], [7.48, 10.57, 5.55], [3.17, 10.4, 5.31], [8.57, 1.82, 5.81], [7.92, 2.93, 10.89], [8.29, 6.16, 5.16], [1.06, 3.85, 6.19], [6.01, 9.31, 1.83], [4.61, 2.88, 7.74], [4.69, 5.49, 8.13], [10.9, 4.69, 8.22], [9.36, 7.27, 0.17], [7.36, 3.1, 2.2], [1.7, 3.81, 10.51], [2.01, 8.53, 9.56], [0.23, 0.52, 2.47], [2.73, 9.19, 7.38], [8.81, 8.18, 8.92], [8.51, 8.34, 6.48], [0.96, 0.99, 10.86], [1.6, 8.24, 5.49], [3.08, 10.71, 10.25], [5.86, 5.99, 4.67], [0.87, 7.52, 0.63], [3.67, 5.97, 3.61], [4.77, 1.95, 2.64], [5.62, 3.5, 0.75], [2.93, 6.79, 1.51], [7.64, 0.87, 9.6], [10.85, 4.45, 4.07], [4.26, 10.84, 1.48], [2.6, 6.11, 10.06], [1.88, 5.75, 5.07], [1.05, 9.83, 3.86], [10.68, 1.52, 6.88], [9.22, 1.73, 3.22], [1.0, 10.56, 6.11], [7.53, 5.63, 2.97], [10.96, 5.3, 0.48], [9.04, 5.09, 9.87], [6.89, 1.66, 4.13]], "W": [[3.96, 7.36, 5.75], [8.88, 2.87, 8.22], [4.0, 4.44, 5.82], [8.76, 5.99, 7.61], [6.66, 0.93, 1.28], [9.96, 6.37, 2.53], [2.54, 3.45, 3.84], [2.67, 0.75, 3.36], [10.34, 3.1, 10.55], [8.4, 3.8, 4.26], [2.47, 4.17, 8.14], [10.32, 9.15, 1.9], [3.03, 1.94, 0.8], [5.48, 6.83, 2.22], [9.92, 10.84, 4.83], [5.47, 3.97, 3.61], [9.11, 10.66, 7.56], [7.92, 10.39, 3.01]]}}, "density": {"method": "The volume that VASP's r²SCAN gave after the learned potential's quench.", "known_error": "Against 31 measured amorphous metals it was 3% high on average, and its root-mean-square error in a change was 9%.", "g_per_cm3": 11.7}, "resistivity": {"method": "Calculated by the Kubo–Greenwood formula, in r²SCAN without spin, by our plane-wave PAW DFT code, at 500 eV on a shifted 3×3×3 mesh. The formula's delta function is broadened to a half-width of 0.1 eV at 1/e of its height. The conductivity is averaged over the axes. The structure is VASP's relaxed one, with no thermal motion, so the temperature enters only by the Fermi function. Spin–orbit coupling, localisation beyond the cell, and a real sample's impurities, voids and surfaces are left out.", "known_error": "It narrowly missed our bar on 93 measured amorphous metals with under 40% of Mn, Fe and Co. It was about 10% low on average, and the root-mean-square error of the logarithm was 26% (32% among films), against 53% for one constant. By a split made afterwards, the 71 that are based on transition metals give 21% against 28%, with 83% of clearly different pairs in the right order, where our bar is 85%. All ten that measure over 300 µΩ cm came out at 0.4 to 0.7 of that. Only one of the 93 held nitrogen, and none was a boride or phosphide of an early transition metal.", "cautions": ["Some of these results are doubtful; see the notes after them."], "at_300_k_microohm_cm": 136.0, "at_other_broadenings_microohm_cm": {"0.05 eV": 141.0, "0.2 eV": 132.0, "0.4 eV": 128.0}, "notes_on_the_results": {"cautions": ["In this cell, the program found no broadening at which the conductivity is level at 300 K.", "Among the checked alloys that were calculated at 100 to 200 µΩ cm, one constant did as well as this method (22%), so a small difference from another such alloy may not be real."]}}, "density_of_states": {"method": "Our sums over the same levels, in r²SCAN without spin, by our plane-wave PAW DFT code, each broadened by exp(−x²/s²) with s = 0.15 eV, and counting both spins.", "known_error": "It wasn't checked against measurements. A measured Sommerfeld coefficient is larger than the bare one, by the electrons' coupling to vibrations and spins.", "at_the_fermi_level_per_ev_and_atom": 0.86}, "run_times": ["r²SCAN ground state and Kubo–Greenwood sums in our DFT code (100 atoms): 306 s on 16 vCPUs (AMD EPYC)."]}